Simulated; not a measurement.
{"formula": "SrAuBi2", "space_group": "Cmcm", "property": "Mössbauer parameters", "of": {"nucleus": "197Au"}, "method": {"name": "r²SCAN+rVV10", "program": "dft", "known_error": "Those of linear gold(I) were 11 to 38% too small, and those of square-planar gold(III) up to 1.9 mm/s off, most of all where the measured one is near zero."}, "notes": ["Spin–orbit coupling is left out, which can move the gradients at and beside Au and Bi. In our tests it moved some heavy elements' by next to nothing, and Bi's in Bi₂Se₃ by over half.", "The line was fitted to shifts from −1.47 to +2.45 mm/s, so one outside that range may be further off."], "values": {"sites": {"Au": {"isomer_shift_mm_per_s": null, "quadrupole_splitting_mm_per_s": 1.49, "Vzz_1e21_V_per_m2": 14.0, "asymmetry": 0.02, "Vzz_axis": "at 82° to its shortest bond (to Bi)"}}}, "structure": {"cell": {"a": 4.674, "b": 18.858, "c": 10.957}, "sites": [["Sr", "4a", 0, 0, 0], ["Sr", "4c", 0, 0.1851, 0.25], ["Au", "8f", 0, 0.3606, 0.5435], ["Bi", "4c", 0, 0.384, 0.25], ["Bi", "4c", 0, 0.5483, 0.25], ["Bi", "8f", 0, 0.1984, 0.5813]], "relaxed_in": "r²SCAN+rVV10", "starting_structure": "a calculated one from the Alexandria database"}, "ground_state": {"method": "r²SCAN+rVV10", "program": "dft", "energy_above_hull_meV_per_atom": 92, "magnetic_order": "none"}, "notes_on_the_results": {"notes": ["The parameters are for atoms at rest. Velocities are for the γ ray of 77.3 keV. The splitting has the sign of eQVzz, for the ground level's tabulated quadrupole moment Q of +547 mb (Stone, IAEA, INDC(NDS)-0833, 2021).", "At Au the isomer shift comes out as +3.51 mm/s.", "By Löwdin's projections in the DFT code, Au's d orbitals hold 9.69 electrons, and dxy + dx²−y² − (dxz + dyz)/2 − dz² is −0.01, with z along the axis of Vzz. These counts move charge from anions to cations, so they compare only between sites with like neighbours, and to about 0.03 electron. A positive imbalance makes Vzz more positive, but uneven p orbitals, which aren't counted, often outweigh it.", "The isomer shift is against a source in Pt, from the density at the nucleus by a straight line that is fitted to the measured shifts of 12 sites. It misses those by nearly a fifth of their range, so the shift isn't given as a value."]}, "run_times": {"this_property": ["r²SCAN+rVV10 single point with electric field gradients (16 atoms, 450 k-points): 2.5 min on 4 vCPUs (Intel Xeon).", "r²SCAN+rVV10 single point with electric field gradients on a coarser k-mesh as a check (16 atoms, 270 k-points): 3.2 min on 4 vCPUs (Intel Xeon).", "r²SCAN+rVV10 single point (16 atoms, 270 k-points): 47 s on 16 vCPUs (Intel Xeon).", "Together these used 35 vCPU-minutes."]}}